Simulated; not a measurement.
{"formula": "Sc3InN", "space_group": "Pm-3m", "property": "orbital make-up of the electronic states", "method": {"name": "r²SCAN, with Löwdin's projections of the states", "program": "our DFT code", "known_error": "In our tests on 61 crystals, our DFT code and VASP agreed within 0.05 eV on a centre and 1 point on a share nine times in ten, but another choice of orbitals often changes a share by 10 to 60% of itself, and typically moves a centre by 0.1 eV, or by 0.3 for an early metal's d and 0.7 for a metal's p."}, "notes": ["Our DFT code projects the states on free atoms' orbitals, made orthogonal by Löwdin's method, and our own script averages over energy, so counts and shares are approximate.", "A shell's centre is the mean energy of the middle 80% of its filled states, over all its element's atoms, and its marks are the means around their 10% and 90% points. Its count includes its share of the bonds, so a formally empty shell has one too.", "What a shell has below the lowest energy that is counted, as in the 2s bands of N, O and F, is left out, so its count can be short.", "Energies are from the Fermi level, and states are counted down to −12 eV, or −17 for In 5s. A shell may have gaps between its marks, so its centre is a mean and needn't be a level. Weight in a distant band can pull a mark far out, and the centre too.", "Densities of states are of both spins, and are converged to about 5%, except beside narrow peaks and in dips. Those at the Fermi level are averaged over about 0.1 eV, so beside a steep edge they take in its tail.", "The rest of the states lies in shells that aren't named, such as most elements' outer s, or in no orbital, as between the atoms. Most metals' empty p shells aren't projected on, so their neighbours' counts and shares take in part of that weight.", "The d shell of Sc is wide enough to take in part of the neighbours' states, so its weight in the filled states and at the Fermi level can be too high.", "These states are calculated without spin–orbit coupling, which would split In 5p."], "values": {"filled_shells": {"Sc 3d": {"electrons_per_atom": 1.7, "centre_eV": -2.36, "lower_mark_eV": -5.4, "upper_mark_eV": -0.3}, "In 5s": {"electrons_per_atom": 1.2, "centre_eV": -6.4, "lower_mark_eV": -7.2, "upper_mark_eV": -4.4}, "In 5p": {"electrons_per_atom": 2.9, "centre_eV": -2.15, "lower_mark_eV": -4.2, "upper_mark_eV": -1.3}, "N 2p": {"electrons_per_atom": 4.2, "centre_eV": -4.52, "lower_mark_eV": -5.5, "upper_mark_eV": -3.5}}, "states_at_the_fermi_level_per_eV_per_atom": 0.47, "mean_states_per_eV_per_atom_in_ranges_from_the_fermi_level": {"−1.5 to 0 eV": 0.37, "−0.3 to 0 eV": 0.43, "0 to 0.3 eV": 0.54, "0 to 1.5 eV": 1.0}, "shares_at_the_fermi_level_percent": {"Sc 3d": 95, "N 2p": 1, "the rest": 4}, "states_at_the_fermi_level_per_eV_per_atom_of_its_element": {"Sc 3d": 0.75, "In 5s": 0.0, "In 5p": 0.007, "N 2p": 0.024}}, "structure": {"cell": {"a": 4.455}, "sites": [["Sc", "3c", 0, 0.5, 0.5], ["In", "1a", 0, 0, 0], ["N", "1b", 0.5, 0.5, 0.5]], "relaxed_in": "r²SCAN", "starting_structure": "a measured one from the Crystallography Open Database"}, "ground_state": {"method": "r²SCAN", "program": "our DFT code", "energy_above_hull_meV_per_atom": 0, "magnetic_order": "none"}, "notes_on_the_results": {"notes": ["Within 1.5 eV of the Fermi level the density of states, per eV and atom and averaged over about 0.1 eV, is highest (2.44) at +1.20 eV. It stays above half of that from +0.98 to +1.38 eV. Within 1.5 eV of the Fermi level it is lowest (0.045) at −0.80 eV."]}, "run_times": {"this_property": ["Our DFT code, r²SCAN single point with density of states (5 atoms, 8×8×8 k-mesh, 15×15×15 k-mesh for the density of states): 7 s on 4 vCPUs (AMD EPYC)."]}}